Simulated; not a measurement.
{"formula": "LiAm2Br6", "space_group": "C2/m", "property": "magnetic ordering temperature, exchange couplings and magnons", "method": {"name": "r²SCAN linear response, with a classical Monte Carlo", "program": "The DFT code and UppASD 6.0.2", "known_error": "Our tests had too few crystals with such spins to give its error, but a weak ferromagnet's temperature can be over ten times too high."}, "notes": ["These values belong to the calculated collinear order, which may well not be the real one, and another order would have others.", "The spins are turned slightly, with all the electrons free to relax, and the energy is mapped on E = −Σ J e·e over pairs of unit vectors, so a positive J favours parallel spins.", "The response is on a k-mesh of 384 points, with 102 empty bands and a smearing of 0.1 eV.", "The Curie–Weiss temperature is much rougher than an ordering temperature, and can have the wrong sign where couplings compete.", "The remaining notes are on the crystal's structure and ground state.", "Nearly all the compounds of Am from which the hull is built are copies of like elements' compounds, so a missing competing phase is likelier than usual.", "A partly filled 5f shell has several states in r²SCAN, and a calculation can end in one that is up to 0.1 eV per atom above the lowest, with another gap and another ranking of the magnetic orders. In our tests, r²SCAN's volumes for metals with moments on americium ran from 4 to 15% too large. In our tests against measurement, r²SCAN bound trivalent americium too weakly, by about 0.8 eV for each Am atom, and tetravalent by 0.4. So it can make americium divalent where it really isn't.", "The ground state's moments on americium are the spins alone, without the orbital moments that spin–orbit coupling brings. In trivalent americium, the usual kind, the orbital moment cancels the spin, so americium may really have no moment.", "DFT can miss strong correlation in the 5f bands of americium, so the real states at the Fermi level may be quite different.", "Without a U, r²SCAN+rVV10 can turn an insulating oxide or halide with moments into a metal.", "r²SCAN+rVV10 can give a metal moments that are too large, or that the real one lacks, and can choose the wrong order."], "caution": "Some of these results are doubtful; see the notes after them.", "values": {"curie_temperature_K": null}, "structure": {"cell": {"a": 14.321, "b": 4.259, "c": 9.537, "beta": 100.16}, "sites": [["Li", "2a", 0, 0, 0], ["Am", "4i", 0.3312, 0, 0.6958], ["Br", "4i", 0.0295, 0, 0.299], ["Br", "4i", 0.3154, 0, 0.3724], ["Br", "4i", 0.3703, 0, 0.9955]], "relaxed_in": "r²SCAN+rVV10", "starting_structure": "a guess, made by putting other elements into a known structure and scaling its cell"}, "ground_state": {"method": "r²SCAN+rVV10", "program": "dft", "energy_above_hull_meV_per_atom": 51, "magnetic_order": "ferromagnetic", "kind_of_order_is_decided_in_this_method": false}, "notes_on_the_results": {"notes": ["Because of the f moments of Am, none of the figures below is given as a value.", "An oxide or a halide without a gap is often a false metal, whose couplings can be far from the real crystal's.", "In this calculation it is a metal. Its spins are Am 6.49 μB, with what they induce around them. Spin–orbit coupling is left out, and the functional describes the f moments of Am badly, so what follows may be far from the truth.", "The chief couplings in meV, each with the first atom's number of such neighbours: Am–Am +5.45 (2 at 4.26 Å), +2.48 (2 at 4.56 Å), +0.28 (2 at 9.54 Å), +0.07 (4 at 9.60 Å).", "All of one atom's couplings add up to: Am +17.1 meV. The model fades them out between 7 and 14 Å, and each sum is of the faded ones, though the chief couplings are given whole.", "In the model this order is stable against every small turn, so no spiral, canting or other order lies lower.", "In a classical Monte Carlo (UppASD) it orders at 31 K, against 66 K in mean field. The Curie–Weiss temperature is +66 K.", "Magnons, by UppASD's linear spin-wave theory without anisotropy: their band is 8.8 meV wide, and the stiffness D of ħω = Dq² is 10 meV Å², the geometric mean of three principal values that run from 3.2 to 38. That is an exchange stiffness A of 0.19 pJ/m. The higher magnons would be broadened by the electrons' spin flips.", "The remaining notes are on the crystal's structure and ground state.", "The magnetic order is undecided, since the lowest states are too close to rank with confidence."]}, "run_times": {"this_property": ["r²SCAN single point (9 atoms, 60 k-points, spin-polarised, light settings): 42 s on 4 vCPUs (Intel Xeon).", "r²SCAN single point with exchange couplings (9 atoms, 384 k-points, spin-polarised): 20 min on 16 vCPUs (Intel Xeon).", "UppASD, classical Heisenberg Monte Carlo temperature scan with the model's ground state and spin waves (2 spins and 78 couplings per cell, supercells of some thousands of spins): 25 s on 16 vCPUs (AMD EPYC).", "Together these used 5.5 vCPU-hours."]}}